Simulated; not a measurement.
{"formula": "Cs2BaNpF8", "space_group": "I-4m2", "property": "Bader charges", "method": {"name": "r²SCAN+U (U = 1 eV on Np), with Bader's analysis of the density", "program": "our DFT code", "known_error": "In our tests on over 100 crystals, our DFT code's and VASP's mean charges of an element differed by 0.01 e in the median, and by about 0.3 e at most, in perchlorates, where our DFT code's match a calculation with all the electrons."}, "notes": ["A Bader charge is not an oxidation state: in a salt it's usually smaller, and in an alloy it also counts how the atoms share the space.", "Our own script averages the atoms' charges, and gives any maximum of the density on a bond between two like atoms of a non-metal or metalloid to those atoms.", "The values leave out spin–orbit coupling.", "The remaining notes are on the crystal's structure and ground state.", "The ground state's moments on neptunium are the spins alone, without the orbital moments that spin–orbit coupling brings. The real moments on neptunium, and their order, may be quite different, or they may vanish.", "With spin–orbit coupling a gap in r²SCAN+U is usually too narrow, so it needn't be nearer the real one than the gap without.", "r²SCAN+U can choose the wrong magnetic order, or give one to a crystal that really has none."], "caution": "The crystal's structure or ground state is in some doubt; see the notes after the results.", "structure": {"cell": {"a": 6.47, "c": 11.642}, "sites": [["Cs", "2a", 0, 0, 0], ["Cs", "2c", 0, 0.5, 0.25], ["Ba", "2b", 0, 0, 0.5], ["Np", "2d", 0, 0.5, 0.75], ["F", "16j", 0.1935, 0.2837, 0.6364]], "relaxed_in": "r²SCAN+U (U = 1 eV on Np)", "starting_structure": "a calculated one from the Alexandria database"}, "values": {"mean_charges_e": {"Cs": 0.92, "Ba": 1.75, "Np": 2.84, "F": -0.8}, "mean_basin_volumes_Å3": {"Cs": 33.6, "Ba": 25.8, "Np": 16.0, "F": 15.7}}, "ground_state": {"method": "r²SCAN+U", "program": "our DFT code", "energy_above_hull_meV_per_atom": 25, "magnetic_order": "ferromagnetic", "kind_of_order_is_decided_in_this_method": false}, "notes_on_the_results": {"notes": ["The basins leave out 4% of the cell, where the density is under 0.001 electrons per bohr³.", "The remaining notes are on the crystal's structure and ground state.", "The magnetic order is undecided, since the lowest states are too close to rank with confidence."]}, "run_times": {"this_property": ["Our DFT code, r²SCAN+U single point with Bader charges (12 atoms, 200 k-points, spin-polarised): 1.7 min on 4 vCPUs (Intel Xeon)."]}}